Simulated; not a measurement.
{"formula": "C10H12CdN10O4S2", "space_group": "P2_1/c", "property": "refractive index and optical absorption", "method": {"name": "r²SCAN+rVV10 by independent particles, moved to HSE06's gap, without excitons, local fields, phonons or spin–orbit coupling", "program": "dft", "known_error": "In our tests on 54 crystals with direct gaps over 1.2 eV, it missed the refractive index measured below the gap by 3% on average, while Abbe numbers were about a quarter too high, and absorption near the edge was often only half the measured."}, "notes": ["Local fields would lower the index and the absorption most for light polarised perpendicular to its layers. In our tests on four layered semiconductors, that index less the one within the layers was 0.2 to 0.6 too high, so a large birefringence may be half the real one, and a small one many times too small or of the wrong sign.", "Coordinates of k are in the reciprocal axes of the conventional cell.", "The remaining notes are on the crystal's structure and ground state.", "The gap in r²SCAN+rVV10 is typically 20 to 30% too narrow, by our tests."], "structure": {"cell": {"a": 12.273, "b": 6.897, "c": 10.668, "beta": 105.83}, "sites": [["Cd", "2a", 0, 0, 0], ["C", "4e", 0.0732, 0.1469, 0.3149], ["C", "4e", 0.1962, 0.7184, 0.1978], ["C", "4e", 0.3449, 0.2097, 0.765], ["C", "4e", 0.3599, 0.5018, 0.3058], ["C", "4e", 0.41, 0.338, 0.8727], ["O", "4e", 0.4187, 0.5176, 0.8368], ["O", "4e", 0.451, 0.223, 0.4839], ["N", "4e", 0.026, 0.1052, 0.2071], ["N", "4e", 0.1662, 0.6868, 0.5863], ["N", "4e", 0.2472, 0.7222, 0.5251], ["N", "4e", 0.2931, 0.6269, 0.2039], ["N", "4e", 0.3239, 0.6658, 0.0951], ["H", "4e", 0.1523, 0.714, 0.2725], ["H", "4e", 0.2557, 0.2523, 0.7432], ["H", "4e", 0.3318, 0.5287, 0.3925], ["H", "4e", 0.3715, 0.2377, 0.6769], ["H", "4e", 0.4483, 0.5454, 0.3254], ["H", "4e", 0.4682, 0.5949, 0.9126], ["S", "4e", 0.1389, 0.2058, 0.4641]], "relaxed_in": "r²SCAN+rVV10", "starting_structure": "a measured one from the Crystallography Open Database"}, "values": {"refractive_index_at_long_wavelengths": 1.71, "electronic_permittivity": 2.94, "refractive_index_at_589_nm": 1.74, "refractive_index_at_589_nm_by_polarisation": {"at 9° from a": 1.65, "along b": 1.65, "nearly perpendicular to the ab plane": 1.91}, "birefringence_at_long_wavelengths": 0.234, "birefringence_at_589_nm": 0.256, "abbe_number": 36, "onset_of_direct_absorption_at_1_per_μm_eV": 5.04, "onset_above_band_gap_eV": 0.02, "onset_of_direct_absorption_at_10_per_μm_eV": 5.76, "direct_absorption_at_589_nm_per_μm": 0, "efficiency_of_an_ideal_solar_cell_0.5_μm_thick_by_direct_absorption_percent": 0.0}, "ground_state": {"method": "r²SCAN+rVV10", "program": "dft", "energy_above_hull_meV_per_atom": 262, "magnetic_order": "none"}, "notes_on_the_results": {"notes": ["Every transition is moved up by 1.01 eV, which makes the least direct gap 5.02 eV, as in HSE06. That is also its band gap.", "The transition across r²SCAN+rVV10's least direct gap, at a point near k = (0.39, 0, −0.14), is weak: its Kane energy 2|p|²/m is 0.07 eV, as a mean over polarisations. The first transition at that point whose mean Kane energy is 1 eV or more lies 1.27 eV higher.", "Some polarisation reaches 1 per μm at 5.02 eV, and at 5.15 eV all of them do, a spread of 0.13 eV. The first polarisation lies perpendicular to the ab plane and the last at 5° from a, 85° apart.", "Up to 12 eV, the mean ε₂, smoothed by 0.1 eV, has peaks of 3.5 at 6.6 eV, 3.7 at 7.3 eV and 4.1 at 8.2 eV.", "The onsets share the error of HSE06's gap. In our tests on crystals other than halides to which it gave 4 to 6 eV, HSE06 missed 14 measured band gaps by 0.4 eV on average, nearly always too narrow, and 28 edges of absorption by as much, either way."]}, "run_times": {"this_property": ["HSE06 single point with band energies (78 atoms, 9 k-points, bands at 8 k-points): 39 s on 32 vCPUs (AMD EPYC).", "r²SCAN+rVV10 single point with independent-particle optics (78 atoms, 24 k-points, 12-point k-mesh for the optics, 359 bands, k·p interpolation between the k-points): 67 s on 16 vCPUs (AMD EPYC).", "r²SCAN+rVV10 single point with independent-particle optics (78 atoms, 24 k-points, 1 k-point for the optics, 122 empty bands): 47 s on 16 vCPUs (AMD EPYC).", "Together these used 51 vCPU-minutes."]}}